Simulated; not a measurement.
{"formula": "BaCaHfSnO6", "space_group": "F-43m", "property": "band gap", "method": {"name": "HSE06, without phonons or spin–orbit coupling, but for the values that name the coupling", "program": "dft", "known_error": "In our tests on crystals other than halides to which it gave 4 to 6 eV, HSE06 missed 14 measured band gaps by 0.4 eV on average, nearly always too narrow, and 28 edges of absorption by as much, either way."}, "notes": ["The change that spin–orbit coupling makes to the gap is from HSE06 made self-consistent with it."], "values": {"band_gap_eV": 5.55, "gap_type": "direct", "valence_top_at": "Γ", "conduction_bottom_at": "Γ", "least_direct_gap_eV": 5.55, "band_gap_with_spin_orbit_eV": 5.55, "least_direct_gap_with_spin_orbit_eV": 5.55}, "structure": {"cell": {"a": 8.205}, "sites": [["Ba", "4a", 0, 0, 0], ["Ca", "4b", 0.5, 0.5, 0.5], ["Hf", "4c", 0.25, 0.25, 0.25], ["Sn", "4d", 0.75, 0.75, 0.75], ["O", "24g", -0.0009, 0.25, 0.25]], "relaxed_in": "r²SCAN", "starting_structure": "a calculated one from the Alexandria database"}, "ground_state": {"method": "r²SCAN", "program": "dft", "energy_above_hull_meV_per_atom": 90, "band_gap_eV": 4.69, "band_gap_with_spin_orbit_eV": 4.69, "magnetic_order": "none"}, "run_times": {"this_property": ["HSE06 single point, 2 runs (10 atoms): 7 s (3×3×3 k-mesh) and 9 s (4×4×4 k-mesh) on 16 vCPUs (AMD EPYC).", "HSE06+SOC single point (10 atoms, 3×3×3 k-mesh): 28 s on 16 vCPUs (AMD EPYC).", "Together these used 12 vCPU-minutes."]}}